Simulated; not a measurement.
{"formula": "RbMgZnBr5", "space_group": "C2/c", "property": "spin–orbit splittings at the band edges", "method": {"name": "r²SCAN with spin–orbit coupling", "program": "dft", "known_error": "In our tests on 11 semiconductors with no atom heavier than tellurium, r²SCAN's split-off energies were typically 5% under the measured ones (in Carrier and Wei, arXiv:cond-mat/0403409), while its gaps are usually too narrow, and its spin splittings have had only one test against measurement (Sakano et al., arXiv:1205.3005)."}, "notes": ["The bands, and so the gap, were made self-consistent with spin–orbit coupling, with no atom moved.", "The crystal has an inversion, which with time reversal keeps every level twofold, so no band's spins are split.", "The remaining notes are on the crystal's structure and ground state.", "The gap of a halide in r²SCAN+rVV10 is typically 25 to 35% too narrow, by our tests."], "structure": {"cell": {"a": 9.122, "b": 12.068, "c": 9.57, "beta": 111.83}, "sites": [["Rb", "4e", 0, 0.3505, 0.25], ["Mg", "4a", 0, 0, 0], ["Zn", "4e", 0, 0.6882, 0.25], ["Br", "4e", 0, 0.073, 0.25], ["Br", "8f", 0.1153, 0.2027, 0.6075], ["Br", "8f", 0.1914, 0.4234, 0.9449]], "relaxed_in": "r²SCAN+rVV10", "starting_structure": "a calculated one from the Alexandria database"}, "values": {"r²SCAN_gap_without_the_coupling_eV": 4.16, "r²SCAN_gap_with_the_coupling_eV": 4.03, "valence_top_at": "Γ", "conduction_bottom_at": "Γ", "valence_spin_splitting_meV": 0, "valence_spin_splitting_coefficient_α_eV_Å": 0, "conduction_spin_splitting_meV": 0, "conduction_spin_splitting_coefficient_α_eV_Å": 0}, "ground_state": {"method": "r²SCAN+rVV10", "program": "dft", "energy_above_hull_meV_per_atom": 32, "magnetic_order": "none"}, "notes_on_the_results": {"notes": ["Without the coupling, neither edge is a threefold level that lies clear of the other bands, so no split-off energy is given."]}, "run_times": {"this_property": ["r²SCAN single point (16 atoms, 3×3×3 k-mesh): 14 s on 4 vCPUs (Intel Xeon).", "r²SCAN single point (16 atoms, 84 k-points): 13 s on 16 vCPUs (Intel Xeon).", "r²SCAN single point with band energies (16 atoms, 3×3×3 k-mesh, bands at 55 k-points): 21 s on 16 vCPUs (Intel Xeon).", "r²SCAN single point with band energies (16 atoms, 3×3×3 k-mesh, bands at 5 k-points): 16 s on 4 vCPUs (Intel Xeon).", "r²SCAN+SOC single point with band energies (16 atoms, 3×3×3 k-mesh, with a search for the band edges over many further k-points): 23 s on 16 vCPUs (Intel Xeon).", "Together these used 17 vCPU-minutes."]}}